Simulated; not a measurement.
{"formula": "KPdPaSe3", "space_group": "Cmcm", "property": "effective masses", "method": {"name": "r²SCAN+rVV10 without spin–orbit coupling or phonons, as the bare bands' conductivity masses, averaged over each edge's carriers at 300 K", "program": "The DFT code and BoltzTraP2 26.3.1"}, "notes": ["A carrier's mass is the harmonic mean over directions.", "The distance to the next band is the least at one k-point, among the states within 0.1 eV of the edge.", "Values are capped at 50 mₑ. A heavier mass is only rough, and the interpolation's noise can make it far too light.", "In reality an actinide's 5f bands are much changed by spin–orbit coupling and by correlation, which are left out, so the figures for any edge that is made of them are only a rough guide.", "Coordinates of k are in the reciprocal axes of the conventional cell.", "The remaining notes are on the crystal's structure and ground state.", "Few compounds of Pa have been made, so a missing competing phase is likelier than usual.", "With spin–orbit coupling a gap in r²SCAN+rVV10 is usually too narrow, so it needn't be nearer the real one than the gap without."], "caution": "Some of these results are doubtful; see the notes after them.", "structure": {"cell": {"a": 4.096, "b": 14.359, "c": 10.42}, "sites": [["K", "4c", 0, 0.25, 0.25], ["Pd", "4c", 0, 0.5336, 0.25], ["Pa", "4a", 0, 0, 0], ["Se", "4c", 0, 0.9275, 0.25], ["Se", "8f", 0, 0.3685, 0.5481]], "relaxed_in": "r²SCAN+rVV10", "starting_structure": "a calculated one from the Alexandria database"}, "values": {"electron_mass_mₑ": 12, "electron_masses_by_direction_mₑ": {"along a": 4.3, "along b": "over 50", "along c": "over 50"}, "electron_density_of_states_mass_mₑ": 20, "effective_density_of_conduction_states_at_300_K_per_cm3": 2.2e+21, "conduction_bottom_at": "zone-boundary point k = (0.5, 0.5, 0)", "distance_to_the_next_conduction_band_eV": 0.0, "hole_mass_mₑ": 1.7, "hole_masses_by_direction_mₑ": {"along a": 0.68, "along c": 3.2, "along b": "over 50"}, "hole_density_of_states_mass_mₑ": 3.1, "effective_density_of_valence_states_at_300_K_per_cm3": 1.4e+20, "valence_top_at": "zone-boundary point k = (0, 1, 0)", "distance_to_the_next_valence_band_eV": 0.03}, "ground_state": {"method": "r²SCAN+rVV10", "program": "dft", "energy_above_hull_meV_per_atom": 0, "magnetic_order": "none"}, "notes_on_the_results": {"notes": ["Electrons, whose edge lies at the zone-boundary point k = (0.5, 0.5, 0): 4.30 mₑ along a, 90 along b and 370 along c, with a harmonic mean of 12.2. Their density-of-states mass, with all bands and valleys, is 19.5 mₑ. At the edge's own wavevector, the next band lies 0.01 eV higher. Among the states within 0.1 eV of the edge, that vertical distance falls to zero.", "Holes, whose edge lies at the zone-boundary point k = (0, 1, 0): 0.68 mₑ along a, 3.16 along c and 54 along b, with a harmonic mean of 1.66. Their density-of-states mass, with all bands and valleys, is 3.11 mₑ. At the edge's own wavevector, the next band lies 0.25 eV lower. Among the states within 0.1 eV of the edge, that vertical distance falls to about 0.03 eV.", "HSE06 puts the conduction bottom near k = (0.33, 1, 0), so the electrons' masses may differ from these.", "The gap of these bands, 0.63 eV, is well under HSE06's with spin–orbit coupling, 1.21, so their edges may be other states than the real ones, or have other shapes.", "The remaining notes are on the crystal's structure and ground state.", "At its size, the gap in r²SCAN+rVV10 is typically 20 to 40% too narrow, by our tests, and can be under half the real one."], "on_the_method": {"known_error": "We have no test on bands as narrow as its electrons', whose masses depend strongly on the functional, and whose real carriers often hop as small polarons."}}, "run_times": {"this_property": ["r²SCAN+rVV10 single point with band energies, 5 runs (12 atoms, 96 k-points): from 10 s (bands at 42 k-points) to 27 s (bands at 236 k-points) on 16 vCPUs, summing to 88 s.", "BoltzTraP2, band interpolation and Boltzmann transport (12 atoms, 12 bands, 490 irreducible k-points): 8 s on 4 vCPUs (AMD EPYC).", "Together these used 24 vCPU-minutes."]}}